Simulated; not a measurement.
{"series": "Responses to fields and strains: GaN with 6 X on cation sites and 6 Si on cation sites, in a cell of 48 formula units, stress-free", "what_changes": "the element X", "about": "These values are gathered from the members' own records, and the series may have further members that aren't given here. A pair of members is compared in the methods that have both. The methods disagree on it if two put it in opposite orders, each by more than any stated margin, and it's otherwise too close to tell if one is within that margin. Signs are counted likewise. A percentage is null where the mean size is within the margin. Agreement between methods doesn't show that they're right.", "quantities": [{"quantity": "the wurtzite phase's static permittivity along c", "methods_and_checks": ["DFT, for one domain at 0 K, from structures that the learned potential PET-MAD proposed. Each functional has its own relaxations. Against measurements, the static permittivity of stress-free cells in r²SCAN+rVV10 had errors of +0 to +1% (2 values) in GaN."], "members": [{"member": "Mg", "r²SCAN+rVV10": 10.54, "r²SCAN": 10.64, "PBEsol": 11.23, "LDA": 10.78, "HSE06": 10.34}, {"member": "Ca", "r²SCAN+rVV10": 11.09, "r²SCAN": 11.2, "PBEsol": 11.8, "LDA": 11.34, "HSE06": 10.84}, {"member": "Zn", "r²SCAN+rVV10": 10.97, "r²SCAN": 11.08, "PBEsol": 11.7, "LDA": 11.2, "HSE06": 10.72}, {"member": "Be", "r²SCAN+rVV10": 11.08, "r²SCAN": 11.22, "PBEsol": 11.66, "LDA": 11.18, "HSE06": 10.95}], "agreement": {"margin": 0.05, "all methods": {"on_each_member's_sign": {"agree": 4, "disagree": 0}, "on_each_pair's_order": {"agree": 4, "disagree": 1, "too_close_to_tell": 1}}, "r²SCAN against r²SCAN+rVV10": {"on_each_member's_sign": {"agree": 4, "disagree": 0}, "on_each_pair's_order": {"agree": 5, "disagree": 0, "too_close_to_tell": 1}, "mean_difference": 0.115, "mean_absolute_difference_as_percent_of_the_mean_size": 1.1, "mean_absolute_difference_in_changes_between_members_as_percent_of_their_mean_size": 6.8}, "PBEsol against r²SCAN+rVV10": {"on_each_member's_sign": {"agree": 4, "disagree": 0}, "on_each_pair's_order": {"agree": 4, "disagree": 0, "too_close_to_tell": 2}, "mean_difference": 0.678, "mean_absolute_difference_as_percent_of_the_mean_size": 6.2, "mean_absolute_difference_in_changes_between_members_as_percent_of_their_mean_size": 26.7}, "LDA against r²SCAN+rVV10": {"on_each_member's_sign": {"agree": 4, "disagree": 0}, "on_each_pair's_order": {"agree": 4, "disagree": 0, "too_close_to_tell": 2}, "mean_difference": 0.205, "mean_absolute_difference_as_percent_of_the_mean_size": 1.9, "mean_absolute_difference_in_changes_between_members_as_percent_of_their_mean_size": 26.1}, "HSE06 against r²SCAN+rVV10": {"on_each_member's_sign": {"agree": 4, "disagree": 0}, "on_each_pair's_order": {"agree": 5, "disagree": 0, "too_close_to_tell": 1}, "mean_difference": -0.208, "mean_absolute_difference_as_percent_of_the_mean_size": 1.9, "mean_absolute_difference_in_changes_between_members_as_percent_of_their_mean_size": 23.3}}}, {"quantity": "the wurtzite phase's e33, in C/m²", "methods_and_checks": ["DFT, for one domain at 0 K, from structures that the learned potential PET-MAD proposed. Each functional has its own relaxations. This quantity wasn't checked against measurements in GaN."], "members": [{"member": "Mg", "r²SCAN+rVV10": 0.88, "r²SCAN": 0.81, "PBEsol": 0.86, "LDA": 0.93, "HSE06": 0.85}, {"member": "Ca", "r²SCAN+rVV10": 0.86, "r²SCAN": 0.79, "PBEsol": 0.85, "LDA": 0.92, "HSE06": 0.82}, {"member": "Zn", "r²SCAN+rVV10": 0.74, "r²SCAN": 0.66, "PBEsol": 0.71, "LDA": 0.78, "HSE06": 0.7}, {"member": "Be", "r²SCAN+rVV10": 0.54, "r²SCAN": 0.44, "PBEsol": 0.58, "LDA": 0.66, "HSE06": 0.48}], "agreement": {"margin": 0.015, "all methods": {"on_each_member's_sign": {"agree": 4, "disagree": 0}, "on_each_pair's_order": {"agree": 5, "disagree": 0, "too_close_to_tell": 1}}, "r²SCAN against r²SCAN+rVV10": {"on_each_member's_sign": {"agree": 4, "disagree": 0}, "on_each_pair's_order": {"agree": 6, "disagree": 0}, "mean_difference": -0.08, "mean_absolute_difference_as_percent_of_the_mean_size": 10.6, "mean_absolute_difference_in_changes_between_members_as_percent_of_their_mean_size": 8.8}, "PBEsol against r²SCAN+rVV10": {"on_each_member's_sign": {"agree": 4, "disagree": 0}, "on_each_pair's_order": {"agree": 5, "disagree": 0, "too_close_to_tell": 1}, "mean_difference": -0.005, "mean_absolute_difference_as_percent_of_the_mean_size": 3.3, "mean_absolute_difference_in_changes_between_members_as_percent_of_their_mean_size": 19.3}, "LDA against r²SCAN+rVV10": {"on_each_member's_sign": {"agree": 4, "disagree": 0}, "on_each_pair's_order": {"agree": 5, "disagree": 0, "too_close_to_tell": 1}, "mean_difference": 0.0675, "mean_absolute_difference_as_percent_of_the_mean_size": 8.9, "mean_absolute_difference_in_changes_between_members_as_percent_of_their_mean_size": 21.9}, "HSE06 against r²SCAN+rVV10": {"on_each_member's_sign": {"agree": 4, "disagree": 0}, "on_each_pair's_order": {"agree": 6, "disagree": 0}, "mean_difference": -0.0425, "mean_absolute_difference_as_percent_of_the_mean_size": 5.6, "mean_absolute_difference_in_changes_between_members_as_percent_of_their_mean_size": 7.9}}}, {"quantity": "the wurtzite phase's d33 with its plane clamped, in pm/V", "methods_and_checks": ["DFT, for one domain at 0 K, from structures that the learned potential PET-MAD proposed. Each functional has its own relaxations. This quantity wasn't checked against measurements in GaN."], "members": [{"member": "Mg", "r²SCAN+rVV10": 2.39, "r²SCAN": 2.23, "PBEsol": 2.48, "LDA": 2.5, "HSE06": 2.32}, {"member": "Ca", "r²SCAN+rVV10": 2.7, "r²SCAN": 2.51, "PBEsol": 2.81, "LDA": 2.86, "HSE06": 2.56}, {"member": "Zn", "r²SCAN+rVV10": 1.88, "r²SCAN": 1.71, "PBEsol": 1.92, "LDA": 1.96, "HSE06": 1.8}, {"member": "Be", "r²SCAN+rVV10": 1.36, "r²SCAN": 1.12, "PBEsol": 1.52, "LDA": 1.62, "HSE06": 1.22}], "agreement": {"margin": 0.05, "all methods": {"on_each_member's_sign": {"agree": 4, "disagree": 0}, "on_each_pair's_order": {"agree": 6, "disagree": 0}}, "r²SCAN against r²SCAN+rVV10": {"on_each_member's_sign": {"agree": 4, "disagree": 0}, "on_each_pair's_order": {"agree": 6, "disagree": 0}, "mean_difference": -0.19, "mean_absolute_difference_as_percent_of_the_mean_size": 9.1, "mean_absolute_difference_in_changes_between_members_as_percent_of_their_mean_size": 5.7}, "PBEsol against r²SCAN+rVV10": {"on_each_member's_sign": {"agree": 4, "disagree": 0}, "on_each_pair's_order": {"agree": 6, "disagree": 0}, "mean_difference": 0.1, "mean_absolute_difference_as_percent_of_the_mean_size": 4.8, "mean_absolute_difference_in_changes_between_members_as_percent_of_their_mean_size": 8.4}, "LDA against r²SCAN+rVV10": {"on_each_member's_sign": {"agree": 4, "disagree": 0}, "on_each_pair's_order": {"agree": 6, "disagree": 0}, "mean_difference": 0.152, "mean_absolute_difference_as_percent_of_the_mean_size": 7.3, "mean_absolute_difference_in_changes_between_members_as_percent_of_their_mean_size": 13.0}, "HSE06 against r²SCAN+rVV10": {"on_each_member's_sign": {"agree": 4, "disagree": 0}, "on_each_pair's_order": {"agree": 6, "disagree": 0}, "mean_difference": -0.108, "mean_absolute_difference_as_percent_of_the_mean_size": 5.2, "mean_absolute_difference_in_changes_between_members_as_percent_of_their_mean_size": 6.0}}}, {"quantity": "the wurtzite phase's thickness coupling kt², in %", "methods_and_checks": ["DFT, for one domain at 0 K, from structures that the learned potential PET-MAD proposed. Each functional has its own relaxations. This quantity wasn't checked against measurements in GaN."], "members": [{"member": "Mg", "r²SCAN+rVV10": 2.2, "r²SCAN": 1.9, "PBEsol": 2.1, "LDA": 2.4, "HSE06": 2.1}, {"member": "Ca", "r²SCAN+rVV10": 2.3, "r²SCAN": 2.0, "PBEsol": 2.2, "LDA": 2.6, "HSE06": 2.1}, {"member": "Zn", "r²SCAN+rVV10": 1.4, "r²SCAN": 1.1, "PBEsol": 1.3, "LDA": 1.5, "HSE06": 1.3}, {"member": "Be", "r²SCAN+rVV10": 0.7, "r²SCAN": 0.5, "PBEsol": 0.8, "LDA": 1.1, "HSE06": 0.6}], "agreement": {"margin": 0.15, "all methods": {"on_each_member's_sign": {"agree": 4, "disagree": 0}, "on_each_pair's_order": {"agree": 5, "disagree": 0, "too_close_to_tell": 1}}, "r²SCAN against r²SCAN+rVV10": {"on_each_member's_sign": {"agree": 4, "disagree": 0}, "on_each_pair's_order": {"agree": 5, "disagree": 0, "too_close_to_tell": 1}, "mean_difference": -0.275, "mean_absolute_difference_as_percent_of_the_mean_size": 16.7, "mean_absolute_difference_in_changes_between_members_as_percent_of_their_mean_size": 5.4}, "PBEsol against r²SCAN+rVV10": {"on_each_member's_sign": {"agree": 4, "disagree": 0}, "on_each_pair's_order": {"agree": 5, "disagree": 0, "too_close_to_tell": 1}, "mean_difference": -0.05, "mean_absolute_difference_as_percent_of_the_mean_size": 6.1, "mean_absolute_difference_in_changes_between_members_as_percent_of_their_mean_size": 10.7}, "LDA against r²SCAN+rVV10": {"on_each_member's_sign": {"agree": 4, "disagree": 0}, "on_each_pair's_order": {"agree": 5, "disagree": 0, "too_close_to_tell": 1}, "mean_difference": 0.25, "mean_absolute_difference_as_percent_of_the_mean_size": 15.2, "mean_absolute_difference_in_changes_between_members_as_percent_of_their_mean_size": 17.9}, "HSE06 against r²SCAN+rVV10": {"on_each_member's_sign": {"agree": 4, "disagree": 0}, "on_each_pair's_order": {"agree": 5, "disagree": 0, "too_close_to_tell": 1}, "mean_difference": -0.125, "mean_absolute_difference_as_percent_of_the_mean_size": 7.6, "mean_absolute_difference_in_changes_between_members_as_percent_of_their_mean_size": 5.4}}}, {"quantity": "the wurtzite phase's C33, in GPa", "methods_and_checks": ["DFT, for one domain at 0 K, from structures that the learned potential PET-MAD proposed. Each functional has its own relaxations. Against measurements, the stiffness of stress-free cells in r²SCAN+rVV10 had errors of −2 to +5% (5 values) in GaN."], "members": [{"member": "Mg", "r²SCAN+rVV10": 370.0, "r²SCAN": 365.0, "PBEsol": 348.0, "LDA": 372.0, "HSE06": 367.0}, {"member": "Ca", "r²SCAN+rVV10": 320.0, "r²SCAN": 316.0, "PBEsol": 302.0, "LDA": 323.0, "HSE06": 320.0}, {"member": "Zn", "r²SCAN+rVV10": 393.0, "r²SCAN": 388.0, "PBEsol": 372.0, "LDA": 399.0, "HSE06": 388.0}, {"member": "Be", "r²SCAN+rVV10": 399.0, "r²SCAN": 392.0, "PBEsol": 380.0, "LDA": 407.0, "HSE06": 392.0}], "agreement": {"margin": 1.5, "all methods": {"on_each_member's_sign": {"agree": 4, "disagree": 0}, "on_each_pair's_order": {"agree": 6, "disagree": 0}}, "r²SCAN against r²SCAN+rVV10": {"on_each_member's_sign": {"agree": 4, "disagree": 0}, "on_each_pair's_order": {"agree": 6, "disagree": 0}, "mean_difference": -5.25, "mean_absolute_difference_as_percent_of_the_mean_size": 1.4, "mean_absolute_difference_in_changes_between_members_as_percent_of_their_mean_size": 3.5}, "PBEsol against r²SCAN+rVV10": {"on_each_member's_sign": {"agree": 4, "disagree": 0}, "on_each_pair's_order": {"agree": 6, "disagree": 0}, "mean_difference": -20.0, "mean_absolute_difference_as_percent_of_the_mean_size": 5.4, "mean_absolute_difference_in_changes_between_members_as_percent_of_their_mean_size": 5.4}, "LDA against r²SCAN+rVV10": {"on_each_member's_sign": {"agree": 4, "disagree": 0}, "on_each_pair's_order": {"agree": 6, "disagree": 0}, "mean_difference": 4.75, "mean_absolute_difference_as_percent_of_the_mean_size": 1.3, "mean_absolute_difference_in_changes_between_members_as_percent_of_their_mean_size": 8.1}, "HSE06 against r²SCAN+rVV10": {"on_each_member's_sign": {"agree": 4, "disagree": 0}, "on_each_pair's_order": {"agree": 6, "disagree": 0}, "mean_difference": -3.75, "mean_absolute_difference_as_percent_of_the_mean_size": 1.0, "mean_absolute_difference_in_changes_between_members_as_percent_of_their_mean_size": 8.8}}}]}